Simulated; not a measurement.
{"formula": "Sc4Co2CuGa", "space_group": "R-3m", "property": "optical response and colour of a metal", "method": {"name": "r²SCAN", "program": "dft", "known_error": "In our tests on 21 metals, its reflectance near 633 nm missed the measured one by 4 percentage points in the median, but by 19 to 28 in copper, TiN and AuAl₂, and in an earlier test by 38 in VN."}, "notes": ["The spectrum is that of independent particles, without local fields or spin–orbit coupling. The free electrons' damping isn't calculated, but taken as 0.1 eV. The transitions between bands are smeared by 0.1 eV, and their lifetimes, which would smooth peaks and dips, are left out.", "A reflectance is a flat surface's at normal incidence, and the colour is that of its mirror reflection in daylight. They and ε are means over polarisations. The film is free-standing and has that mean ε, and the sunlight is AM1.5G. The sphere is far smaller than the wavelength, and a value for a range is a mean over photon energy. The dip is the lowest clear local minimum from 390 to 750 nm, and its place is only rough.", "These are the figures of the magnetic order that is given, and can change much with that order. The plasma energy and colour can be far off if the moments are false.", "The lowest plasmon is taken as the first energy at which ε₁ rises through zero with an ε₂ under 2, or under 5 if that zero is sharp. The strongest peak of energy loss can lie far higher. Over 8 eV ε₁ often grazes zero, so the plasmon can be many eV wide, and another zero could have counted. Its energy hasn't been tested against measurement.", "The remaining notes are on the crystal's structure and ground state.", "r²SCAN puts the magnetic metals Cr, Fe and Co too low in energy beside many of their compounds, so one that has been made can seem unstable, most of all where that element is among its competing phases.", "r²SCAN can give a metal moments that are too large, or that the real one lacks, and can choose the wrong order."], "structure": {"cell": {"a": 4.565, "c": 22.416}, "sites": [["Sc", "6c", 0, 0, 0.1227], ["Sc", "6c", 0, 0, 0.3732], ["Co", "6c", 0, 0, 0.2483], ["Cu", "3a", 0, 0, 0], ["Ga", "3b", 0, 0, 0.5]], "relaxed_in": "r²SCAN", "starting_structure": "a calculated one from the Alexandria database"}, "values": {"unscreened_plasma_energy_of_free_electrons_eV": 3.82, "least_unscreened_plasma_energy_over_polarisations_eV": 3.53, "polarisation_of_plasmon_and_onset": "across c", "lowest_plasmon_eV": 13.64, "interband_onset_eV": null, "reflectance_percent": {"450 nm": 41, "550 nm": 46, "633 nm": 48, "650 nm": 47}, "permittivity_at_633_nm": {"ε1": 3.0, "ε2": 17}, "dip_in_reflectance": {"wavelength_nm": 410, "reflectance_percent": 40}, "interband_ε2": {"0.5 eV": 55, "0.75 eV": 46, "1 eV": 26, "1.25 eV": 17, "1.5 eV": 10, "2 eV": 17, "3 eV": 11, "5 eV": 9.1}, "colour_CIELAB": {"L*": 74, "a*": 1, "b*": 6, "C*": 6}, "sunlight_absorbed_by_an_opaque_piece_percent": 47, "daylight_through_a_10_nm_film_percent": 32, "width_of_hyperbolic_range_eV": 0.0, "absorption_of_a_small_sphere_in_water_um2_per_um3": {"400 to 700 nm": 17, "700 to 1350 nm": 8.6}, "mean_interband_ε2_from_800_to_2500_nm": 30}, "ground_state": {"method": "r²SCAN", "program": "dft", "energy_above_hull_meV_per_atom": 29, "magnetic_order": "ferromagnetic"}, "notes_on_the_results": {"notes": ["The free electrons' plasma energy is 3.82 eV (4.0 across c and 3.5 along c). The plasmon is given for light polarised across c, where the crystal conducts best. That polarisation's ε₁ first rises through zero at 1.54 eV, but with an ε₂ of 11 that is too damped to count as a plasmon. The lowest zero that is sharp, or has little loss, is the plasmon at 13.64 eV.", "Up to 8 eV, the mean ε₂ of the transitions between bands has a local peak of 17 at 2.0 eV. For light polarised across c, the ε₂ of the transitions between bands is already over 1 at 0.3 eV, the lowest energy that is looked at, so no onset is given. A clear window, in which it stays under 1 just above the plasmon, is looked for only where the plasmon lies under 5 eV.", "Between 0.5 and 5 eV, a small sphere of it in water absorbs with its most prominent peak at 1.48 eV, where its cross-section for each volume is 15 μm² per μm³ and ε is −2.3 + 10i. By 5 eV that cross-section has risen further, to 58. The sphere's plasmon needs ε₁ near −3.5 and a small ε₂.", "From 3.93 eV to 4.14 eV, ε₁ is negative for one polarisation and positive for another, and that is the widest of several such stretches. But to count as hyperbolic it has to be larger in size than ε₂ in both, and no such range is 0.05 eV wide. Within that stretch it comes nearest at 4.04 eV, where ε is −0.49 + 11i across c and 0.56 + 12i along c."]}, "run_times": {"this_property": ["r²SCAN single point with independent-particle optics (8 atoms, 864 k-points, 128 bands, k·p interpolation between the k-points, spin-polarised): 99 s on 16 vCPUs (AMD EPYC)."]}}